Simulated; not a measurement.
{"formula": "Mn(SO2)2(AsF6)2", "space_group": "Fdd2", "property": "electric field gradients and quadrupole couplings", "method": {"name": "r²SCAN+U (U = 1.7 eV on Mn)", "program": "dft", "known_error": "In our tests on 74 crystals, none a known magnet or with a U, 83 quadrupole couplings lay typically 10% from the measured ones, but small ones can be far off, and in four salts with nearly degenerate d orbitals Fe's Mössbauer splittings were mostly 1.6 to 3 times too large."}, "notes": ["The gradients are for atoms at rest. Vzz is the tensor's principal value of largest size. A coupling is the size of eQVzz/h, for the isotope's tabulated quadrupole moment Q (Stone, IAEA, INDC(NDS)-0833, 2021). A site's number counts its element's sites in the structure's order.", "The gradients are those of the magnetic state, whose order, uneven filling of the orbitals or slight distortion can give a site a gradient or an asymmetry that the structure's symmetry forbids. Where it makes a site's atoms differ, the largest is given. An NQR line leaves out the hyperfine field of that order, which would split it.", "The remaining notes are on the crystal's structure and ground state.", "In our tests on five chlorides and bromides, the gap in r²SCAN with a U was up to 1.5 eV too narrow. We have tested no fluoride, whose gap may be several eV too narrow.", "r²SCAN+U can choose the wrong magnetic order, or give one to a crystal that really has none."], "caution": "Some of these results are doubtful; see the notes after them.", "structure": {"cell": {"a": 15.06, "b": 18.086, "c": 9.063}, "sites": [["Mn", "8a", 0, 0, 0.0061], ["As", "16b", 0.0893, 0.1927, 0.946], ["S", "16b", 0.0943, 0.1536, 0.4628], ["O", "16b", 0.0649, 0.1054, 0.3477], ["O", "16b", 0.0871, 0.4571, 0.6728], ["F", "16b", 0.0033, 0.2031, 0.0699], ["F", "16b", 0.0168, 0.1834, 0.802], ["F", "16b", 0.0708, 0.4278, 0.0846], ["F", "16b", 0.0838, 0.0951, 0.9812], ["F", "16b", 0.0854, 0.4486, 0.3491], ["F", "16b", 0.0964, 0.2873, 0.9234]], "relaxed_in": "r²SCAN+U (U = 1.7 eV on Mn)", "starting_structure": "a measured one from the Crystallography Open Database"}, "values": {"sites": {"Mn": {"Vzz_1e21_V_per_m2": -1.55, "asymmetry": 0.93, "isotope": "55Mn", "quadrupole_coupling_size_MHz": 12.4, "highest_NQR_line_MHz": 3.31}, "As": {"Vzz_1e21_V_per_m2": -5.32, "asymmetry": 0.41, "Vzz_axis": "towards a neighbouring F", "isotope": "75As", "quadrupole_coupling_size_MHz": 40.0, "highest_NQR_line_MHz": 20.6}, "S": {"Vzz_1e21_V_per_m2": -17.5, "asymmetry": 0.54, "isotope": "33S", "quadrupole_coupling_size_MHz": 29.3, "highest_NQR_line_MHz": 15.4}, "O1": {"Vzz_1e21_V_per_m2": -12.1, "asymmetry": 0.33, "isotope": "17O", "quadrupole_coupling_size_MHz": 7.47, "highest_NQR_line_MHz": 2.19}, "O2": {"Vzz_1e21_V_per_m2": -10.7, "asymmetry": 0.29, "isotope": "17O", "quadrupole_coupling_size_MHz": 6.6, "highest_NQR_line_MHz": 1.95}, "F1": {"Vzz_1e21_V_per_m2": 20.6, "asymmetry": 0.04}, "F2": {"Vzz_1e21_V_per_m2": 20.5, "asymmetry": 0.03}, "F3": {"Vzz_1e21_V_per_m2": 21.4, "asymmetry": 0.01}, "F4": {"Vzz_1e21_V_per_m2": 19.4, "asymmetry": 0.09}, "F5": {"Vzz_1e21_V_per_m2": 19.9, "asymmetry": 0.07}, "F6": {"Vzz_1e21_V_per_m2": 19.8, "asymmetry": 0.03}}}, "ground_state": {"method": "r²SCAN+U", "program": "dft", "energy_above_hull_meV_per_atom": 27, "magnetic_order": "antiferromagnetic"}, "notes_on_the_results": {"notes": ["By Löwdin's projections, As's p orbital along the axis of Vzz holds 0.56 electrons, and the two across it 0.56 each on average. These counts move charge from anions to cations, so they compare only between sites with like neighbours, and to about 0.03 electron. In our tests an imbalance of under 0.2 electron followed the gradient poorly.", "Where the asymmetry is near 1, Vzz's sign and axis say little."]}, "run_times": {"this_property": ["r²SCAN+U single point with electric field gradients (42 atoms, 60 k-points, spin-polarised): 99 s on 16 vCPUs (AMD EPYC).", "r²SCAN+U single point (42 atoms, 60 k-points, spin-polarised): 2.2 min on 16 vCPUs (AMD EPYC).", "Together these used 62 vCPU-minutes."]}}